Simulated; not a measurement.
{"formula": "Fr3ICl2", "space_group": "P-3m1", "property": "band gap", "method": {"name": "HSE06, without phonons or spin–orbit coupling, but for the values that name the coupling", "program": "dft"}, "notes": ["The change that spin–orbit coupling makes to the gap is from HSE06 made self-consistent with it.", "The remaining notes are on the crystal's structure and ground state.", "Nearly all the compounds of Fr from which the hull is built are copies of like elements' compounds, so a missing competing phase is likelier than usual."], "caution": "The crystal's structure or ground state is in some doubt; see the notes after the results.", "structure": {"cell": {"a": 5.174, "c": 12.604}, "sites": [["Fr", "1a", 0, 0, 0], ["Fr", "2d", "1/3", "2/3", 0.3052], ["I", "1b", 0, 0, 0.5], ["Cl", "2d", "1/3", "2/3", 0.8476]], "relaxed_in": "r²SCAN+rVV10", "starting_structure": "a guess, made by putting other elements into another crystal's structure, with its cell estimated from like compounds, by learned potentials and a fit to DFT's volumes"}, "values": {"band_gap_eV": 4.54, "gap_type": "direct", "valence_top_at": "Γ", "conduction_bottom_at": "Γ", "least_direct_gap_eV": 4.54, "band_gap_with_spin_orbit_eV": 4.2, "least_direct_gap_with_spin_orbit_eV": 4.2}, "ground_state": {"method": "r²SCAN+rVV10", "program": "dft", "energy_above_hull_meV_per_atom": 57, "band_gap_eV": 3.96, "band_gap_with_spin_orbit_eV": 3.65, "magnetic_order": "none"}, "notes_on_the_results": {"notes": ["The remaining notes are on the crystal's structure and ground state.", "Started from a learned potential's guess instead, DFT relaxes the crystal into another form, with space group P-3m1 and 41.28 Å³ per atom, which is 22 meV per atom lower, and which the energy above the hull doesn't count."], "on_the_method": {"known_error": "In our tests on ten ionic halides to which it gave 4 to 6 eV, HSE06 was 1.1 to 2.6 eV narrower than the measured band gap."}}, "run_times": {"this_property": ["HSE06 single point with band energies (6 atoms, 36 k-points, bands at 3 k-points): 12 s on 16 vCPUs (AMD EPYC).", "HSE06 single point (6 atoms, 36 k-points): 8 s on 16 vCPUs (AMD EPYC).", "HSE06+SOC single point (6 atoms, 36 k-points): 24 min on 32 vCPUs (Intel Xeon).", "Together these used 13 vCPU-hours."]}}